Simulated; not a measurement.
{"formula": "Ba3Sr5", "space_group": "Cmmm", "property": "phonon-limited electrical resistivity", "method": {"name": "An attempt at harmonic phonons and their coupling to the electrons by linear response in r²SCAN, without spin–orbit coupling, and then at the Boltzmann equation, whose result our own script scales to the converged plasma energy", "program": "dft", "known_error": "In our tests it gave 0.35 to 1.6 times the measured resistivities of 37 compounds, and typically 0.85 times."}, "notes": ["Ba and Sr are ordered here on sites with like surroundings, over which a real sample may mix them at random. The resistivity is the ordered model's. Scattering by disorder is left out, and can far outweigh the phonons', so the disordered alloy's may be many times higher."], "caution": "Some of these results are doubtful; see the notes after them.", "values": {"resistivity_300K_microohm_cm": null}, "structure": {"cell": {"a": 10.011, "b": 13.828, "c": 6.871}, "sites": [["Ba", "2a", 0, 0, 0], ["Ba", "4j", 0, 0.2527, 0.5], ["Sr", "2b", 0.5, 0, 0], ["Sr", "4e", 0.25, 0.25, 0], ["Sr", "4h", 0.2478, 0, 0.5]], "relaxed_in": "r²SCAN", "starting_structure": "a calculated one from the Alexandria database"}, "ground_state": {"method": "r²SCAN", "program": "dft", "energy_above_hull_meV_per_atom": 20, "magnetic_order": "antiferromagnetic"}, "notes_on_the_results": {"notes": ["No value is given. The ground state has moments, which a run in PBEsol didn't keep, and this calculation is of the crystal without them.", "The run's numbers follow all the same. They may be far off.", "The DFT code relaxed the crystal again in r²SCAN, where its volume is 0.6% smaller and its cell's proportions change by 4%. Linear response gave its harmonic phonons and their coupling to the electrons, on a mesh that stands for a supercell 12 Å wide. The electrons' smearing of 0.4 eV, with which the phonons were calculated, can hide a weak charge-density wave. For the sums over the Fermi surface, the phonons and their coupling were interpolated onto a much denser mesh.", "By the Boltzmann equation, phonons give a perfect crystal 52.7 μΩ cm at 300 K, as the inverse of its mean conductivity. It is 57.9 along a, 45.6 along b and 56.2 along c.", "Carriers, in r²SCAN: a plasma energy of 2.05 eV, 1.03 states per eV per atom at the Fermi level, and a root mean square speed of 0.30 × 10⁶ m/s. The plasma energy is a root mean square over directions. It is 1.96 along a, 2.23 along b and 1.95 along c.", "Scattering: λ = 0.21, and λ_tr = 0.20 with each collision counted by how much it turns the current. Half of λ_tr comes from phonons under 4.6 meV. The lifetime, by Drude's formula, is 22.1 fs.", "In μΩ cm, the resistivity is 1207 λ_tr over the square of the plasma energy in eV, times 1.00 for how fully 300 K excites the phonons, and times 0.92 for the rest: the current favours the states that scatter least, and the bands change within kT of the Fermi level. With only the temperature and the phonons' excitation changed, as in Ziman's formula, it rises by 0.336% per K at 300 K, and falls to 12.7 μΩ cm at 77 K, where that formula errs high. Half of the resistivity at 77 K comes from phonons under 4.4 meV.", "The mean free path, weighted by the current, is 9.87 nm. A square wire 8 nm wide along b, the best of three directions at right angles, would have 87.0 μΩ cm, if its walls scatter every electron diffusely. Wires in other directions may differ: in our two tests on cubic metals, they gave up to 7% more in NiAl, and about twice as much in ReO₃.", "By Drude's formula, the resistivity is scaled from the plasma energy on the Fermi surface's mesh to the converged one. The mean free path isn't scaled, and its change with the mesh isn't given. With an eighth of the points on the mesh for the Fermi surface, the resistivity comes out within 1%, and changes by up to 3% along single directions, and the wire's differs by 1%. The full mesh's density of states is within 3% of the converged one. The phonons' own mesh wasn't refined. At q = (0, 0, 0.5), q = (0, 1, 0.5) and q = (0.5, 0.5, 0) in the reciprocal axes of the cell that is given, where a distortion would double the primitive cell, the phonons are merely interpolated, so an instability there could be missed.", "The remaining notes are on the crystal's structure and ground state.", "Only some starts reach its moments, and DFT often gives such a metal moments that the real one lacks, so this one's may not be real."]}, "run_times": {"this_property": ["r²SCAN single point (8 atoms, 24 k-points): 9 s on 4 vCPUs (Intel Xeon).", "r²SCAN relaxation, 2 runs (8 atoms): 5 s (192 k-points, 2 steps) and 13 s (90 k-points, 5 steps) on 16 vCPUs.", "r²SCAN DFPT electron–phonon coupling with its ground state, Boltzmann resistivity and Eliashberg equations (8 atoms, 108 k-points, 4-point q-mesh, 2,048-point fine k- and q-mesh): 94 min on 60 vCPUs (Intel Xeon).", "Together these used 94 vCPU-hours."]}}